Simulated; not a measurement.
{"formula": "ZrV2", "space_group": "P6_3/mmc", "property": "surface energy and work function", "of": {"face": "(1 0 -1 1)", "termination": "half a plane of V, with 2 V at 0.33 Å beneath it as cut"}, "method": {"name": "r²SCAN on a slab", "program": "dft"}, "notes": ["Those differ slightly, which adds to the error of any difference between the runs, and can by itself fail a check.", "The cut leaves half of one plane on each side, and a face that ends in a whole plane can have very different values.", "The cut breaks 37.3 Zr–V (3.06 to 3.12 Å), 13.7 V–V (2.60 to 2.64 Å) and 5.9 Zr–Zr (3.21 Å) bonds per nm², for the two new faces together.", "The slab is bare and stoichiometric. A learned potential (PET-OMat) chose its cut and starting positions, from which r²SCAN relaxed it.", "The remaining notes are on the crystal's structure and ground state.", "r²SCAN can give a metal moments that are too large, or that the real one lacks, and can choose the wrong order."], "caution": "Some of these results are doubtful; see the notes after them.", "structure": {"cell": {"a": 5.211, "c": 8.685}, "sites": [["Zr", "4f", "1/3", "2/3", 0.0649], ["V", "2a", 0, 0, 0], ["V", "6h", 0.8329, 0.6658, 0.25]], "relaxed_in": "r²SCAN", "starting_structure": "a calculated one from the Materials Project", "slab": {"atoms": 72, "thickness_A": 12.0, "surface_cell": {"a": 5.21, "b": 19.57, "gamma": 90.0}}}, "values": {"surface_energy_J_per_m2": null, "work_function_eV": null}, "ground_state": {"method": "r²SCAN", "program": "dft", "energy_above_hull_meV_per_atom": 48, "magnetic_order": "ferrimagnetic", "kind_of_order_is_decided_in_this_method": false}, "notes_on_the_results": {"notes": ["The slab, or the cell that it's set against, may not have kept the crystal's state of spins and orbitals. So its figures are unreliable, and none is given as a value.", "The remaining notes are on the crystal's structure and ground state.", "The magnetic order is undecided, since the lowest states are too close to rank with confidence."], "on_the_method": {"known_error": "None applies, since it gives no value."}}, "run_times": {"this_property": ["The learned potential PET-OMat, first guess at the structure, which DFT may not use (12 atoms): 14 s on 4 vCPUs (AMD EPYC).", "The learned potential PET-OMat, screening and relaxations of candidate slabs, 3 runs (at most 96 atoms): from 37 s (1 face) to 1.9 min (12 faces) on 16 vCPUs (Intel Xeon), summing to 3.6 min.", "r²SCAN relaxation in a fixed cell, with its SCF unconverged (36 atoms, 35 k-points, spin-polarised, cell with vacuum): 10 min on 16 vCPUs (AMD EPYC).", "r²SCAN relaxation in a fixed cell (36 atoms, 35 k-points, spin-polarised, cell with vacuum, 7 steps): 65 min on 32 vCPUs (AMD EPYC).", "r²SCAN relaxation in a fixed cell, 4 runs (spin-polarised, cell with vacuum): from 55 min (36 atoms, 28 k-points, 6 steps) to 2.1 h (72 atoms, 14 k-points, 8 steps) on 16 vCPUs (AMD EPYC), summing to 5.2 h.", "r²SCAN single point, 11 runs (spin-polarised): from 25 s (12 atoms, 968 k-points) to 9.7 min (72 atoms, 33 k-points, cell with vacuum) on 16 vCPUs (AMD EPYC), summing to 47 min.", "r²SCAN relaxation in a fixed cell (24 atoms, 49 k-points, spin-polarised, cell with vacuum, 6 steps): 1.8 min on 16 vCPUs (AMD EPYC).", "Together these used 135 vCPU-hours.", "These runs were for 6 cuts of its faces together."]}}